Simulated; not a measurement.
{"reaction": "[Ru(H₂O)₆]³⁺ + CH₂N₅⁻ ⇌ [Ru(CH₃N₅)(OH)(H₂O)₄]²⁺ + H₂O", "what": "Binding of CH₂N₅⁻, to give Ru(III) with 1 × 5-aminotetrazolate, at a net charge of +2", "ligand": {"name": "5-aminotetrazolate", "as_a_neutral_molecule": "CH₃N₅", "SMILES_without_its_movable_protons,_and_with_its_donors_numbered": "Nc1[n-:1][n:2][n:3][n:4]1"}, "about": "An equilibrium in water at 25 °C and infinite dilution, of the sort that decides what wet etches, cleans and polishes dissolve and keep in solution. A complex here has one central atom, and is given in its lowest form found, with whatever number of bound waters that has. Ions and ligands are crossed to fill series, so many of these species would really precipitate, polymerise or react further, or form too slowly to be seen, and none of that is considered.", "series": ["Binding of CH₂N₅⁻, to give M(III) with 1 × 5-aminotetrazolate, at a net charge of +2", "Binding of L, with a charge of −1, to give Ru(III) with 1 × L, at a net charge of +2", "Binding of CH₂N₅⁻, to give Ru(III) with n × 5-aminotetrazolate, at a net charge of +3 − n"], "method": {"solvent": "There are two models of the water, both inside a continuum. The fuller one gives each solute 12 explicit outer waters, beyond any that are bound to its centre. The other has no outer waters. The continuum has no hydrogen bonds, and hydrates small or highly charged ions too weakly, so without outer waters a reaction that neutralises charge is often too favourable by many powers of ten.", "structures": "The learned potential OrbMol-v2, with a cheap continuum and corrections from DFT, searched the number of bound waters, the donors, the protons' places, the shape and the conformation. The lowest forms were then relaxed in B3LYP-D4 by PySCF, in C-PCM water with SMD's radii, with def2-SVP on H to F, def2-TZVP on heavier atoms (less the main groups' f functions), and diffuse functions on N, chalcogens and halogens. They were ranked by their free energy in ωB97M-V, the main method, less 8 kJ/mol for each bound water, which is our estimate of its gain from outer waters. The lowest was given outer waters, as were any close second and any likely form with one or two more bound waters, which may last only among outer ones. The lowest of those was then taken, by that method and the potential's vibrations, or by DFT's own where those were in doubt. It's used in every method. The model with no outer waters uses the form from which that cluster was begun, which needn't be its own lowest. Except under its clusters, a species is described below as it is with no outer waters.", "outer_waters": "The learned potential searched about 250 arrangements of the outer waters on that form, and B3LYP-D4 relaxed the whole of the likeliest cluster in which the solute keeps its protons and ligands. Its vibrations are from one-sided differences of DFT's forces, less the potential's estimate of their anharmonic error. A solute X has the chemical potential of X(H₂O)₁₂, less that of (H₂O)₁₂ at a twelfth of the liquid's concentration. One minimum so stands for the liquid's many arrangements. Bound waters may come off as it relaxes, which leaves more than 12 outer ones, and those further ones are subtracted at water's own chemical potential. The solute's conformation isn't searched again among the waters, so it may keep an inner hydrogen bond that they would really open. A free ligand, or an ion with only water's ligands, usually has the mean of two or three independent searches. Any CCSD(T) value with outer waters is ωB97M-V's, plus what CCSD(T) changes in the reaction without them, in which each proton is for this counted as H₃O⁺ less H₂O. There is none if a species has another form among the waters.", "free_energies": "All methods share the terms for nuclear motion: a rigid rotor with B3LYP-D4's unscaled harmonic vibrations, from differences of its forces, with Grimme's free-rotor entropy for modes under about 100 cm⁻¹. Small imaginary wavenumbers, which waters' nearly free turns often give, count as real. The terms include the spin's multiplicity and the symmetry number, which for a complex and its clusters is that of its donors on the nearest ideal polyhedron, halved if it's chiral and its ligand isn't. A linear complex has the whole molecule's, if that is larger. Other forms, conformers and orbital degeneracy aren't counted. Solutes are at 1 mol/L, and water is the pure liquid.", "energies": "Final energies are single points by PySCF, in the def2-TZVPD basis with density fitting, in SMD's continuum of water at 25 °C, with SMD18's radii for Br and I and at least 2 Å for each metal. Elements past Kr have def2's scalar-relativistic core potentials, and there is no other relativity, no spin–orbit coupling and no counterpoise correction. The second continuum is C-PCM, with 1.2 times the van der Waals radii (1.32 Å for H, and at least 2.4 Å for metals) and no surface tensions. The values in a vacuum are on the same structures. There most ions with two or more negative charges don't bind their last electrons, which only the basis holds in. Open shells are unrestricted. Several fillings of the centre's open shell were tried where its levels lie close.", "water": "With outer waters, a water molecule's chemical potential is the step from (H₂O)₁₂ to (H₂O)₁₃, by the means of about 16 searches of each. Without them, it's that of one molecule in the continuum, at 55.34 mol/L.", "properties": "Charges, spins and Wiberg's bond orders are of ωB97M-V's orbitals in SMD, in intrinsic atomic orbitals that are built on the free atoms' Hartree–Fock orbitals. The frontier levels are that calculation's too, where the lowest empty one is often a diffuse state, and the dipole is about the centre of mass.", "tests": "Of 464 species that were searched again with twice the starts, 13 came out over 14 kJ/mol lower with outer waters, which is 2.5 powers of ten in a constant, and 13 as much higher. The largest fall was 25 kJ/mol. Of 925 searches of outer waters on ions that had several, 1 ended over 25 kJ/mol above their middle one, or the lower of two. Such a stray is left out, but wouldn't be noticed in a complex with a ligand, which nearly always has only one. In 189 reactions with no outer waters, ωB97M-V/def2-QZVPPD was 2.9 kJ/mol from the main method on average (4.2% of their free energies' mean size). In 189 reactions with no outer waters, ωB97M-V by Psi4 was 0.9 kJ/mol from the main method on average (1.3% of their free energies' mean size).", "runs": "The runs below include those on rival forms, whose warnings needn't apply to the forms that are used."}, "results": [{"model": "with 12 outer waters", "equation": "[Ru(H₂O)₆]³⁺ + CH₂N₅⁻ ⇌ [Ru(CH₃N₅)(OH)(H₂O)₄]²⁺ + H₂O", "known_error": "Against 553 binding constants that were measured, or follow from measured constants, ωB97M-V's values with 12 outer waters were 2.5 powers of ten off on average (50% of their mean size), with a mean error of +1.8. The other methods' average misses were: PBE0-D3(BJ) 3.3, r²SCAN-D4 2.9, CCSD(T) 2.5 (on 131). Between like-charged cases that differ only in the ion or the ligand, the 2741 changes were off by 67% of their measured mean size, and 92% of the 1754 of a power of ten or more had the right sign. Within one oxidation state, the 2708 changes were off by 67% of their measured mean size, and 92% of the 1736 of a power of ten or more had the right sign. The check of ωB97M-V, whose marks were 2 powers of ten, 50% and 85%, was missed. For the 270 with a ligand that we class, like this one, as binding by one donor, the mean error was +0.3, with a standard deviation of 1.9. For the 51 with this case's charges, the mean error was +0.3, with a standard deviation of 2.1. Too few have this ion or this ligand to give an error for those.", "scatter": "Independent searches of one solute's outer waters scatter by about 6 kJ/mol, which here is a standard deviation of about 1.3 in the value.", "log₁₀ K of binding": {"ωB97M-V": 12.9, "PBE0-D3(BJ)": 12.6, "r²SCAN-D4": 14.3}, "agreement": "The 3 methods agree in sign, and span 1.7, or 13% of ωB97M-V's value. They share the structures and the model of the water, whose errors aren't in that spread."}, {"model": "with no outer waters", "equation": "[Ru(H₂O)₆]³⁺ + CH₂N₅⁻ ⇌ [Ru(CH₃N₅)(OH)(H₂O)₄]²⁺ + H₂O", "known_error": "Against 553 binding constants that were measured, or follow from measured constants, ωB97M-V's values with no outer waters were 9.3 powers of ten off on average (185% of their mean size), with a mean error of +9.3. The other methods' average misses were: PBE0-D3(BJ) 10.0, r²SCAN-D4 10.1, LC-ωPBE-D3(BJ) 10.4, CCSD(T) 9.1 (on 188). Between like-charged cases that differ only in the ion or the ligand, the 2741 changes were off by 121% of their measured mean size, and 93% of the 1754 of a power of ten or more had the right sign. Within one oxidation state, the 2708 changes were off by 120% of their measured mean size, and 93% of the 1736 of a power of ten or more had the right sign. The check of ωB97M-V, whose marks were 2 powers of ten, 50% and 85%, was missed. For the 270 with a ligand that we class, like this one, as binding by one donor, the mean error was +6.9, with a standard deviation of 5.1. For the 51 with this case's charges, the mean error was +10.5, with a standard deviation of 5.4. Too few have this ion or this ligand to give an error for those.", "log₁₀ K of binding": {"ωB97M-V": 22.1, "PBE0-D3(BJ)": 25.0, "r²SCAN-D4": 25.7, "LC-ωPBE-D3(BJ)": 23.7}, "agreement": "The 4 methods agree in sign, and span 3.6, or 16% of ωB97M-V's value. They share the structures and the model of the water, whose errors aren't in that spread.", "in_another_continuum": {"ωB97M-V in C-PCM": 32.2}}], "free_energy's_parts_kJ_per_mol": {"ωB97M-V energy in a vacuum": -1469.2, "ωB97M-V SMD solvation": 1331.3, "B3LYP-D4 nuclear motion, with spin and symmetry": 12.0, "total with no outer waters": -125.9, "ωB97M-V change to the model with outer waters": 52.3, "total with 12 outer waters": -73.6}, "species": [{"species": "[Ru(H₂O)₆]³⁺", "spin": "doublet", "spins_tried": ["doublet"], "ωB97M-V_⟨S²⟩": 0.752, "coordination_number": 6, "shape": "octahedral", "bonds_to_the_centre": [{"donor": "H₂O", "B3LYP-D4_lengths_Å": [2.025, 2.026, 2.033, 2.034, 2.084, 2.084], "ωB97M-V_bond_orders": [0.41, 0.41, 0.41, 0.41, 0.35, 0.35]}], "ωB97M-V_charges_e": {"Ru": 1.47, "H₂O, on average": 0.26}, "ωB97M-V_spin_on_the_centre": 0.92, "most_positive_proton": {"on": "O", "ωB97M-V_charge_e": 0.459, "B3LYP-D4_bond_length_Å": 0.975}, "ωB97M-V_levels_eV": {"highest filled": -10.667, "lowest empty": -1.834}, "ωB97M-V_dipole_D": 0.03, "ωB97M-V_SMD_solvation_energy_kJ_per_mol": -1990.6, "B3LYP-D4_zero_point_energy_kJ_per_mol": 409.2, "symmetry_number": 24, "searched": {"relaxations by the learned potential": 396, "constitutions ranked by DFT": 6, "forms that DFT began to relax": 10}, "its_clusters_with_outer_waters": [{"hydrogen_bonds_given_to_the_outer_waters": 12, "hydrogen_bonds_taken_from_them": 2, "ωB97M-V_charge_on_them_e": 0.99, "B3LYP-D4_bonds_to_the_centre_Å": {"H₂O": [2.018, 2.02, 2.039, 2.05, 2.105, 2.11]}, "ωB97M-V_chemical_potential_less_that_with_no_outer_waters_kJ_per_mol": -108.7}, {"hydrogen_bonds_given_to_the_outer_waters": 12, "hydrogen_bonds_taken_from_them": 2, "ωB97M-V_charge_on_them_e": 0.98, "B3LYP-D4_bonds_to_the_centre_Å": {"H₂O": [2.026, 2.027, 2.041, 2.057, 2.096, 2.103]}, "ωB97M-V_chemical_potential_less_that_with_no_outer_waters_kJ_per_mol": -104.3}, {"hydrogen_bonds_given_to_the_outer_waters": 12, "hydrogen_bonds_taken_from_them": 2, "ωB97M-V_charge_on_them_e": 1.02, "B3LYP-D4_bonds_to_the_centre_Å": {"H₂O": [2.021, 2.027, 2.031, 2.058, 2.094, 2.121]}, "ωB97M-V_chemical_potential_less_that_with_no_outer_waters_kJ_per_mol": -104.6}]}, {"species": "CH₂N₅⁻", "spin": "singlet", "most_positive_proton": {"on": "N", "ωB97M-V_charge_e": 0.323, "B3LYP-D4_bond_length_Å": 1.018}, "ωB97M-V_most_negative_donor's_charge_e": -0.46, "ωB97M-V_levels_eV": {"highest filled": -8.246, "lowest empty": 1.527}, "ωB97M-V_dipole_D": 6.86, "ωB97M-V_SMD_solvation_energy_kJ_per_mol": -283.6, "B3LYP-D4_zero_point_energy_kJ_per_mol": 131.9, "symmetry_number": 1, "searched": {"relaxations by the learned potential": 176, "constitutions ranked by DFT": 1, "forms that DFT began to relax": 3}, "its_clusters_with_outer_waters": [{"hydrogen_bonds_given_to_the_outer_waters": 1, "hydrogen_bonds_taken_from_them": 5, "ωB97M-V_charge_on_them_e": -0.41, "ωB97M-V_chemical_potential_less_that_with_no_outer_waters_kJ_per_mol": 4.0}, {"hydrogen_bonds_given_to_the_outer_waters": 1, "hydrogen_bonds_taken_from_them": 6, "ωB97M-V_charge_on_them_e": -0.39, "ωB97M-V_chemical_potential_less_that_with_no_outer_waters_kJ_per_mol": 0.6}, {"hydrogen_bonds_given_to_the_outer_waters": 2, "hydrogen_bonds_taken_from_them": 6, "ωB97M-V_charge_on_them_e": -0.38, "ωB97M-V_chemical_potential_less_that_with_no_outer_waters_kJ_per_mol": 3.7}]}, {"species": "[Ru(CH₃N₅)(OH)(H₂O)₄]²⁺", "spin": "doublet", "spins_tried": ["doublet"], "ωB97M-V_⟨S²⟩": 0.753, "coordination_number": 6, "shape": "octahedral", "opposite_each_other": ["H₂O and H₂O", "H₂O and OH", "H₂O and ring N (like atom 1) of CH₃N₅"], "bonds_to_the_centre": [{"donor": "ring N (like atom 1) of CH₃N₅", "B3LYP-D4_lengths_Å": [2.026], "ωB97M-V_bond_orders": [0.49]}, {"donor": "OH", "B3LYP-D4_lengths_Å": [1.914], "ωB97M-V_bond_orders": [0.8]}, {"donor": "H₂O", "B3LYP-D4_lengths_Å": [2.095, 2.111, 2.121, 2.129], "ωB97M-V_bond_orders": [0.34, 0.3, 0.3, 0.27]}], "ωB97M-V_charges_e": {"Ru": 1.31, "CH₃N₅": 0.34, "OH": -0.44, "H₂O, on average": 0.2}, "ωB97M-V_spin_on_the_centre": 0.83, "the_ligands'_movable_protons_are_on": {"ring N (like atom 1)": 1}, "most_positive_proton": {"on": "O", "ωB97M-V_charge_e": 0.448, "B3LYP-D4_bond_length_Å": 0.974}, "ωB97M-V_levels_eV": {"highest filled": -9.495, "lowest empty": -0.94}, "ωB97M-V_dipole_D": 10.76, "ωB97M-V_SMD_solvation_energy_kJ_per_mol": -912.0, "B3LYP-D4_zero_point_energy_kJ_per_mol": 478.7, "symmetry_number": 1, "searched": {"relaxations by the learned potential": 880, "constitutions ranked by DFT": 70, "forms that DFT began to relax": 25}, "other_forms": [{"form": "[Ru(CH₃N₅)(OH)(H₂O)₄]²⁺", "spin": "doublet", "shape": "octahedral", "donors": {"ring N (like atom 2) of CH₃N₅": 1, "H₂O": 4, "OH": 1}, "the_ligands'_movable_protons_are_on": {"ring N (like atom 1)": 1}, "free_energy_above_it_with_no_outer_waters_kJ_per_mol": {"ωB97M-V": 3.3, "PBE0-D3(BJ)": -2.1, "r²SCAN-D4": -9.4, "LC-ωPBE-D3(BJ)": 0.5}}], "B3LYP-D4_harmonic_wavenumbers_cm⁻¹": "33 63 103 128 138 144 162 169 173 192 205 215 228 229 244 263 281 307 330 347 364 384 408 437 451 468 515 548 585 618 623 687 696 707 736 754 756 772 831 973 1039 1067 1074 1139 1196 1356 1477 1498 1555 1587 1589 1590 1592 1710 3485 3570 3586 3649 3708 3721 3725 3730 3751 3778 3795 3804", "B3LYP-D4_atoms_Å": "Ru 0.000 0.000 0.000; N 0.154 2.121 2.854; C 1.211 1.414 2.483; N 1.314 0.573 1.432; N 2.575 0.071 1.436; N 3.241 0.544 2.408; N 2.422 1.382 3.079; H 0.194 2.720 3.673; H -0.707 2.041 2.313; O 0.482 1.443 -1.161; O -1.576 1.225 0.715; O -1.347 -0.738 -1.448; O 1.514 -1.250 -0.732; O -0.624 -1.565 1.302; H 2.742 1.885 3.909; H 1.384 1.337 -1.508; H -1.816 1.927 0.083; H -2.401 0.742 0.901; H -1.143 -1.622 -1.801; H -2.282 -0.760 -1.178; H 2.335 -1.101 -0.217; H 1.744 -1.086 -1.664; H -0.176 -2.422 1.194; H -1.577 -1.754 1.348", "forms_compared_with_outer_waters": {"about": "Each is from its own search, and as DFT left it. Their free energies are by ωB97M-V and the learned potential's vibrations, and are unsure by about 10 kJ/mol. ", "forms": [{"form": "[Ru(CH₃N₅)(OH)(H₂O)₄]²⁺", "spin": "doublet", "shape": "octahedral", "donors": {"ring N (like atom 1) of CH₃N₅": 1, "OH": 1, "H₂O": 4}, "the_ligands'_movable_protons_are_on": {"ring N (like atom 1)": 1}, "free_energy_kJ_per_mol": 0}, {"form": "[Ru(CH₃N₅)(OH)(H₂O)₄]²⁺", "spin": "doublet", "shape": "octahedral", "donors": {"ring N (like atom 2) of CH₃N₅": 1, "H₂O": 4, "OH": 1}, "the_ligands'_movable_protons_are_on": {"ring N (like atom 1)": 1}, "free_energy_kJ_per_mol": 17}]}, "its_clusters_with_outer_waters": [{"hydrogen_bonds_given_to_the_outer_waters": 10, "hydrogen_bonds_taken_from_them": 3, "ωB97M-V_charge_on_them_e": 0.58, "B3LYP-D4_bonds_to_the_centre_Å": {"ring N (like atom 1) of CH₃N₅": [2.047], "OH": [1.963], "H₂O": [2.067, 2.091, 2.105, 2.122]}, "ωB97M-V_chemical_potential_less_that_with_no_outer_waters_kJ_per_mol": -59.8}], "the_first_cluster's_B3LYP-D4_atoms_Å": "Ru 0.000 0.000 0.000; N 0.550 2.981 1.801; C 1.252 1.897 2.112; N 1.177 0.679 1.530; N 2.068 -0.117 2.176; N 2.675 0.537 3.084; N 2.197 1.794 3.068; H 0.636 3.817 2.370; H -0.260 2.856 1.190; O 0.943 1.089 -1.334; O -1.365 1.600 0.280; O -1.230 -0.814 -1.449; O 1.308 -1.594 -0.422; O -1.064 -1.092 1.432; H 2.548 2.525 3.739; H 1.762 0.640 -1.619; H -1.735 1.969 -0.571; H -2.157 1.261 0.773; H -1.227 -1.817 -1.452; H -2.180 -0.518 -1.450; H 1.515 -2.190 0.337; H 2.184 -1.241 -0.736; H -1.006 -2.084 1.401; H -2.015 -0.814 1.486; O -2.489 2.460 -1.985; H -1.756 2.345 -2.653; H -2.786 3.381 -2.048; O 1.921 -2.927 1.879; H 2.089 -1.998 2.162; H 2.779 -3.379 1.889; O -3.403 0.164 1.286; H -3.801 0.066 0.394; H -4.129 0.357 1.927; O 4.251 1.732 0.226; H 3.638 2.411 -0.152; H 5.142 2.085 0.084; O -1.161 -3.462 -1.384; H -2.005 -3.886 -1.603; H -1.000 -3.674 -0.435; O -3.759 0.119 -1.451; H -4.386 -0.224 -2.104; H -3.506 1.025 -1.751; O 3.443 -0.323 -1.346; H 4.134 -0.657 -1.936; H 3.858 0.377 -0.776; O -0.631 -3.725 1.320; H 0.304 -3.643 1.617; H -1.071 -4.323 1.943; O -0.343 1.982 -3.492; H -0.462 1.243 -4.106; H 0.161 1.604 -2.717; O -5.324 0.707 3.159; H -5.700 1.598 3.075; H -6.093 0.116 3.128; O 2.347 3.372 -0.896; H 2.623 3.636 -1.787; H 1.734 2.605 -1.039; O 3.077 3.719 4.789; H 4.019 3.930 4.688; H 2.975 3.484 5.725"}], "run_times": ["a search by a learned potential (OrbMol-v2, with a cheap continuum), with single points by B3LYP-D4 in C-PCM water in PySCF, 4 runs (3 to 19 atoms): 18 to 195 s each on 8 vCPUs (AMD EPYC).", "relaxation of the likeliest forms by B3LYP-D4 in C-PCM water, in PySCF, 2 runs (19 atoms): 747 to 863 s each on 8 vCPUs (AMD EPYC).", "a search by a learned potential (OrbMol-v2, with a cheap continuum), with single points and forces by B3LYP-D4 in C-PCM water in PySCF (19 atoms): 160 s on 8 vCPUs (Intel Xeon).", "relaxation of the likeliest forms by B3LYP-D4 in C-PCM water, in PySCF, 2 runs (3 to 8 atoms): 17 to 67 s each on 4 vCPUs (AMD EPYC).", "vibrations by B3LYP-D4 in C-PCM water, in PySCF, 2 runs (3 to 8 atoms): 5 to 66 s each on 4 vCPUs (AMD EPYC).", "def2-TZVPD single points in PySCF, in four functionals in SMD water, and in ωB97M-V also in C-PCM and a vacuum, 15 runs (3 to 24 atoms): 11 to 1,645 s each on 4 vCPUs (AMD EPYC, Intel Xeon).", "vibrations by B3LYP-D4 in C-PCM water, in PySCF, 4 runs (19 to 24 atoms): 388 to 1,049 s each on 16 vCPUs (AMD EPYC).", "a search of outer waters by a learned potential (OrbMol-v2, with a cheap continuum), 8 runs (44 to 60 atoms): 732 to 1,546 s each on 32 vCPUs (AMD EPYC).", "relaxation with outer waters by B3LYP-D4 in C-PCM water, in PySCF, 6 runs (44 to 55 atoms): 413 to 1,447 s each on 16 vCPUs (AMD EPYC, Intel Xeon).", "vibrations with outer waters by B3LYP-D4 in C-PCM water, in PySCF, 17 runs (44 to 60 atoms): 1,327 to 3,008 s each on 32 vCPUs (AMD EPYC, Intel Xeon).", "def2-TZVPD single points in PySCF, in three functionals in SMD water, 6 runs (44 to 55 atoms): 691 to 2,246 s each on 16 vCPUs (AMD EPYC, Intel Xeon).", "a search by a learned potential (OrbMol-v2, with a cheap continuum), with single points by B3LYP-D4 in C-PCM water in PySCF, 2 runs (27 atoms): 461 to 515 s each on 16 vCPUs (AMD EPYC, Intel Xeon).", "relaxation of the likeliest forms by B3LYP-D4 in C-PCM water, in PySCF, 5 runs (24 atoms): 338 to 2,969 s each on 16 vCPUs (AMD EPYC, Intel Xeon).", "a search by a learned potential (OrbMol-v2, with a cheap continuum), with single points and forces by B3LYP-D4 in C-PCM water in PySCF, 2 runs (24 to 27 atoms): 967 to 1,039 s each on 16 vCPUs (AMD EPYC).", "relaxation with outer waters by B3LYP-D4 in C-PCM water, in PySCF, 2 runs (60 atoms): 1,467 to 2,081 s each on 32 vCPUs (AMD EPYC).", "def2-TZVPD single points in PySCF, in three functionals in SMD water, 2 runs (60 atoms): 1,349 to 1,403 s each on 32 vCPUs (AMD EPYC, Intel Xeon)."]}